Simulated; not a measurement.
{"formula": "Y3MnAlS7", "space_group": "P6_3", "property": "magnetic ordering temperature, exchange couplings and magnons", "method": {"name": "r²SCAN linear response, with a classical Monte Carlo", "program": "The DFT code and UppASD 6.0.2"}, "notes": ["These values belong to the calculated collinear order, which may well not be the real one, and another order would have others.", "The spins are turned slightly, with all the electrons free to relax, and the energy is mapped on E = −Σ J e·e over pairs of unit vectors, so a positive J favours parallel spins.", "The magnons are from linear spin-wave theory without anisotropy.", "The Curie–Weiss temperature is much rougher than an ordering temperature, and can have the wrong sign where couplings compete.", "A coupling's neighbours are the number of such pairs that an atom of its first site has, on average.", "With the same couplings, quantum spins S would have mean-field and Curie–Weiss temperatures (S + 1)/S times as large as these classical ones.", "The remaining notes are on the crystal's structure and ground state.", "r²SCAN can choose the wrong magnetic order, or give one to a crystal that really has none."], "caution": "Some of these results are doubtful; see the notes after them.", "values": {"neel_temperature_K": null, "mean_field_temperature_K": 353, "curie_weiss_temperature_K": -363, "model_keeps_the_order": true, "magnon_bandwidth_meV": 37, "fastest_magnon_speed_km_per_s": 17, "slowest_magnon_speed_km_per_s": 1.1, "mean_spins_with_what_they_induce_μB": {"Mn": 4.93}, "chief_couplings": [{"pair": "Mn–Mn", "distance_Å": 3.07, "neighbours": 2, "spins": "opposed", "J_meV": -46.1}, {"pair": "Mn–Mn", "distance_Å": 6.15, "neighbours": 2, "spins": "parallel", "J_meV": -0.6}, {"pair": "Mn–Mn", "distance_Å": 10.16, "neighbours": 12, "spins": "opposed", "J_meV": -0.03}]}, "structure": {"cell": {"a": 9.683, "c": 6.147}, "sites": [["Y", "6c", 0.1514, 0.3799, 0], ["Mn", "2a", 0, 0, 0.3217], ["Al", "2b", "1/3", "2/3", 0.424], ["S", "2b", "1/3", "2/3", 0.7874], ["S", "6c", 0.0933, 0.5733, 0.2681], ["S", "6c", 0.1042, 0.2425, 0.5874]], "relaxed_in": "r²SCAN", "starting_structure": "a calculated one from the Materials Project"}, "ground_state": {"method": "r²SCAN", "program": "dft", "energy_above_hull_meV_per_atom": 12, "magnetic_order": "antiferromagnetic"}, "notes_on_the_results": {"notes": ["In this calculation it is an insulator.", "All of one atom's couplings add up to: Mn +91.2 meV. In such a sum each counts as positive where it favours this order. The model fades them out between 7 and 14 Å, and each sum is of the faded ones, though the chief couplings are given whole. In the model, parallel spins lie 93 meV per spin above this order, with the structure held.", "In the model this order is stable against every small turn, so no spiral, canting or other order lies lower.", "In a classical Monte Carlo (UppASD) it orders at 19 K, against 353 K in mean field. Its couplings of over a twentieth of the strongest join the spins only into chains. The Monte Carlo's figure then rests on what little holds the order together, and on the shape of the sample that was simulated, so it isn't given as a value. Whether and where the real crystal orders would also depend on quantum fluctuations and on the anisotropy, which is left out.", "The response is on a k-mesh of 45 points, with a smearing of 0.05 eV.", "For Cr, Mn, Fe and Ni, r²SCAN's couplings are usually too strong (judging by Alaei et al., arXiv:2504.15764). Classical spins order too low, which partly hides that in the temperature.", "The remaining notes are on the crystal's structure and ground state.", "Without a U, the gap in r²SCAN of a compound with moments on an open d shell can be several times too narrow."]}, "run_times": {"this_property": ["r²SCAN single point (24 atoms, 45 k-points, spin-polarised, light settings): 15 s on 16 vCPUs (AMD EPYC).", "r²SCAN single point with exchange couplings (24 atoms, 45 k-points, spin-polarised): 2.2 min on 16 vCPUs (Intel Xeon).", "UppASD, classical Heisenberg Monte Carlo temperature scan with the model's ground state and spin waves (2 spins and 50 couplings per cell, supercells of some thousands of spins): 2.8 min on 2 vCPUs (AMD EPYC).", "Together these used 44 vCPU-minutes."]}}